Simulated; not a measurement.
{"material": "amorphous SiO₂/largely crystalline HfO₂ with an oxide layer of Ga, at 10.9×10¹⁴ cations/cm²", "family": "thinner and thicker dipole layers between amorphous silica and largely crystalline hafnia", "design": {"dopant": "Ga", "codopant": null, "share": 50, "cations": 12}, "added_cations_1e14_per_cm2": {"Ga": 10.88}, "method": "Learned potentials made this structure. NEP89 quenched the two films, and PET-MAD relaxed them, and then, with every mass set to 25 u, melted the middle of the stack at 5000 K, held it at 3200 K for 4.5 ps, cooled it to 1400 K in 9 ps and then to 100 K, and relaxed it. r²SCAN at 500 eV (PAW, Γ point, dipole correction) then relaxed it for up to 12 steps, towards 0.12 eV/Å. Atoms tagged 0 stayed where the potentials put them, and those tagged 2 moved as one body. The undoped stacks' and crystalline oxides' values were calculated beforehand in the DFT code, with the same PAW files. A threshold shift is the vacuum step of a blank, which is the same stack with a layer of HfO₂, less this stack's. The blank's layer has as many cations as this one. What HSE06 adds to the blank is taken from a blank with eight. No cell was tested for whether bonds still join the silica to the hafnia.", "check_against_measurements": "At this dose the method failed its check. With La, Al and Y, mean shifts from the blank were 0.37 V off, where predicting no shift gives 0.29, though the three came out in the measured order. From the stack with no layer, which wasn't the check's zero, they were 0.20 V off. The measured values were interpolated or scaled from other doses, and the other elements and quantities are unchecked at this one. No measured shift was compared for Ga.", "limits": "There is no silicon channel, gate metal or fixed charge, and the layer was put at the interface by hand. The potentials have no explicit long-range electrostatics. PET-MAD's energies favour large dipoles more than r²SCAN's do, so it probably exaggerates differences between layers. The slab's free faces can set its gap. The melt's height is fixed by an assumed volume for each oxide, which the added thickness mostly repeats.", "note": "This is one small glass. Its step scatters from glass to glass by 0.6 to 1.2 V, depending on the layer, so only the mean of many is a prediction. A state's shares are as the DFT code divides it among the atoms, and another division would give other shares.", "zero_of_the_shifts": "The blank only adds HfO₂ to HfO₂, which should shift nothing, yet its vacuum step lies 0.41 ± 0.05 V from that of the stack with no layer, for an unknown cause. So the zero of these shifts is unsure by about that much, and those from the blank were mostly more negative than the measured ones.", "threshold_shift_of_all_cells_V": {"mean": 0.132, "standard_error": 0.076, "cells": 128, "mean_from_the_stack_with_no_layer": 0.542}, "r2SCAN": {"vacuum_step_hafnia_less_silica_eV": -3.266, "slab_gap_eV": 2.813, "highest_filled_state_shares": {"Si": 0.03, "O": 0.95, "Hf": 0.0, "Ga": 0.02}, "lowest_empty_state_shares": {"Si": 0.0, "O": 0.46, "Hf": 0.36, "Ga": 0.18}, "threshold_shift_V": 1.75, "largest_force_left_eV_per_angstrom": 0.062, "dopants": {"Ga": {"effective_coordination_number": 4.23, "oxygen_bond_angstrom": 1.896, "share_of_its_oxygens_on_Si": 0.26, "share_of_its_oxygens_on_Hf": 0.68}}, "Si_O_Si_bridges": 42, "oxygens_on_one_Si": 12, "O_O_bonds": 0}, "structure_from_the_learned_potentials": {"cell_angstrom": [10.5, 10.5, 30.0], "elements": "Si Si O O O Si O Si Si O O Si O O Si O O O O O O Si O O Si Si Si Si O O O Si O O O O Si O Si O O O O O Si O O O Si O O Si O Si O O Si O O O Si O Si O O O O O Si O Si O Hf O Hf O O O O O O O O O Hf Hf Hf Hf O O O O O O O Hf Hf Hf O O O O O Hf Hf O O O O Hf O Hf O O O Hf O Hf Hf O Hf O O Hf O O O O Hf Hf Hf O Hf O O O O O Hf O Hf O O O Ga Ga Ga O O O O O O O O O O O Ga Ga O O Ga Ga Ga Ga O Ga O Ga Ga O O O", "tags": "110100111011100001001011010000100110001000000011011111000101111100111011111111111121212121222112112221222221222212122122121212212121112121111222111111111111111111111111111111", "positions_angstrom": [[9.305, 5.784, 12.311], [5.779, 7.583, 9.699], [6.332, 1.3, 5.36], [1.896, 5.846, 12.837], [5.314, 8.679, 8.568], [4.929, 1.329, 6.214], [6.293, 3.088, 13.788], [7.588, 4.156, 10.702], [1.66, 10.381, 13.412], [9.841, 3.925, 7.087], [6.051, 3.897, 11.171], [8.795, 1.482, 11.553], [1.175, 3.538, 11.643], [1.359, 10.039, 5.607], [8.41, 9.022, 7.554], [3.289, 8.158, 5.787], [5.456, 6.79, 6.584], [9.441, 7.134, 13.207], [3.045, 9.826, 7.8], [9.927, 9.384, 7.125], [4.549, 6.652, 10.188], [8.284, 3.799, 7.549], [4.659, 1.91, 11.949], [10.338, 1.275, 11.028], [10.483, 0.13, 6.252], [9.742, 8.689, 13.044], [7.74, 1.018, 6.135], [6.879, 6.454, 7.278], [4.402, 2.863, 6.294], [0.426, 1.409, 7.122], [2.426, 1.678, 10.354], [3.821, 6.833, 6.566], [3.861, 0.31, 5.524], [4.083, 4.252, 13.034], [9.408, 4.615, 13.403], [8.003, 7.577, 6.949], [0.567, 2.962, 7.514], [3.082, 6.84, 8.045], [0.975, 2.358, 10.562], [7.867, 2.301, 7.121], [8.279, 9.181, 9.146], [9.19, 0.723, 5.381], [6.716, 6.516, 8.897], [3.444, 5.372, 5.94], [4.472, 10.071, 8.573], [1.948, 3.514, 6.939], [8.638, 1.13, 13.104], [4.314, 10.483, 10.128], [2.856, 9.693, 6.17], [0.782, 9.133, 12.836], [8.494, 3.03, 11.39], [3.491, 5.821, 9.25], [6.508, 8.46, 10.866], [4.186, 5.81, 17.024], [8.104, 3.951, 9.141], [0.556, 2.949, 9.132], [3.469, 4.04, 6.889], [2.317, 9.932, 14.851], [7.447, 10.14, 6.916], [9.449, 2.141, 21.002], [5.278, 3.319, 12.532], [2.85, 0.117, 12.372], [1.398, 5.151, 11.502], [7.966, 5.592, 11.396], [3.98, 4.497, 8.394], [5.157, 0.792, 7.748], [2.286, 5.399, 10.175], [7.676, 0.577, 10.752], [3.594, 0.966, 11.213], [7.414, 4.981, 6.853], [7.795, 9.46, 10.646], [10.455, 5.808, 11.17], [7.588, 6.312, 20.452], [5.794, 0.042, 20.727], [7.556, 1.27, 20.562], [2.961, 6.863, 17.164], [4.33, 2.534, 19.002], [5.762, 5.294, 20.447], [0.26, 0.304, 16.421], [2.43, 2.504, 17.22], [7.522, 5.206, 18.556], [9.5, 5.12, 20.426], [2.451, 9.437, 24.631], [9.402, 7.666, 20.859], [2.449, 2.753, 23.106], [2.41, 8.841, 19.165], [5.949, 8.002, 23.111], [9.45, 8.776, 19.152], [4.2, 6.599, 22.625], [5.992, 2.608, 20.929], [9.451, 9.434, 24.636], [7.699, 9.121, 22.818], [2.449, 1.377, 24.578], [2.476, 2.538, 20.902], [8.965, 2.958, 15.525], [4.202, 0.088, 24.203], [0.857, 1.243, 20.524], [9.447, 1.058, 14.841], [2.45, 6.628, 24.581], [0.7, 9.121, 22.815], [0.702, 6.6, 22.624], [9.353, 9.41, 14.496], [0.699, 3.871, 22.813], [5.95, 2.754, 23.106], [7.701, 0.087, 24.204], [2.447, 4.186, 24.632], [7.698, 6.601, 22.625], [9.121, 8.353, 17.186], [4.198, 1.35, 22.622], [7.7, 5.337, 24.204], [0.702, 1.349, 22.62], [9.45, 2.753, 23.105], [8.033, 10.118, 19.611], [5.951, 4.182, 24.635], [4.174, 4.856, 18.347], [4.199, 5.337, 24.206], [7.701, 1.349, 22.621], [4.255, 1.318, 20.545], [0.7, 5.337, 24.203], [9.45, 6.624, 24.578], [2.435, 3.689, 18.996], [4.2, 3.871, 22.818], [2.72, 0.068, 20.212], [9.45, 8.003, 23.11], [0.737, 7.652, 18.872], [4.203, 9.124, 22.814], [9.45, 1.373, 24.574], [7.528, 7.666, 18.882], [2.451, 8.004, 23.108], [6.041, 3.819, 18.958], [0.701, 0.088, 24.202], [4.905, 9.049, 15.526], [6.027, 9.028, 19.392], [7.316, 7.039, 15.132], [5.949, 9.431, 24.64], [0.554, 2.705, 19.164], [9.45, 4.184, 24.633], [6.205, 7.764, 21.069], [7.895, 6.639, 16.968], [2.651, 5.251, 20.524], [0.856, 6.286, 20.398], [5.951, 1.371, 24.573], [7.7, 3.871, 22.816], [5.947, 6.622, 24.581], [5.576, 7.413, 15.086], [9.422, 3.53, 19.528], [1.06, 6.087, 16.789], [3.922, 4.679, 15.836], [7.237, 0.883, 15.648], [0.354, 10.141, 19.516], [0.743, 1.139, 13.888], [1.115, 7.721, 15.827], [9.58, 5.682, 16.503], [2.676, 9.638, 17.365], [5.989, 3.255, 16.89], [5.626, 10.262, 17.975], [1.141, 5.172, 18.476], [3.834, 6.97, 14.615], [10.025, 4.505, 15.058], [4.148, 2.92, 16.466], [7.827, 2.668, 19.088], [2.204, 7.79, 21.002], [2.235, 0.698, 16.386], [10.391, 9.013, 16.008], [5.608, 0.122, 16.172], [7.043, 2.722, 15.375], [8.889, 9.122, 11.764], [2.984, 8.37, 15.724], [4.243, 7.918, 19.444], [4.194, 6.378, 20.67], [3.017, 5.278, 14.126], [4.131, 1.237, 15.794], [5.614, 6.554, 16.919], [1.33, 4.852, 15.387]]}, "structure_after_r2SCAN": {"cell_angstrom": [10.5, 10.5, 30.0], "elements": "Si Si O O O Si O Si Si O O Si O O Si O O O O O O Si O O Si Si Si Si O O O Si O O O O Si O Si O O O O O Si O O O Si O O Si O Si O O Si O O O Si O Si O O O O O Si O Si O Hf O Hf O O O O O O O O O Hf Hf Hf Hf O O O O O O O Hf Hf Hf O O O O O Hf Hf O O O O Hf O Hf O O O Hf O Hf Hf O Hf O O Hf O O O O Hf Hf Hf O Hf O O O O O Hf O Hf O O O Ga Ga Ga O O O O O O O O O O O Ga Ga O O Ga Ga Ga Ga O Ga O Ga Ga O O O", "tags": "110100111011100001001011010000100110001000000011011111000101111100111011111111111121212121222112112221222221222212122122121212212121112121111222111111111111111111111111111111", "positions_angstrom": [[9.314, 5.497, 12.332], [5.756, 7.566, 9.681], [6.332, 1.3, 5.36], [1.923, 5.628, 12.843], [5.314, 8.679, 8.568], [4.929, 1.329, 6.214], [6.349, 2.726, 13.748], [7.6, 3.982, 10.693], [1.774, 10.004, 13.304], [9.841, 3.925, 7.087], [6.08, 3.627, 11.142], [8.882, 1.336, 11.582], [1.27, 3.369, 11.628], [1.359, 10.039, 5.607], [8.41, 9.022, 7.554], [3.289, 8.158, 5.787], [5.456, 6.79, 6.584], [9.486, 6.852, 13.204], [3.045, 9.826, 7.8], [9.927, 9.384, 7.125], [4.535, 6.63, 10.187], [8.284, 3.799, 7.549], [4.583, 1.725, 12.02], [10.39, 1.137, 10.975], [10.483, 0.13, 6.252], [9.814, 8.381, 12.945], [7.74, 1.018, 6.135], [6.879, 6.454, 7.278], [4.402, 2.863, 6.294], [0.426, 1.409, 7.122], [2.437, 1.524, 10.299], [3.821, 6.833, 6.566], [3.861, 0.31, 5.524], [4.233, 4.083, 13.051], [9.472, 4.315, 13.406], [8.003, 7.577, 6.949], [0.567, 2.962, 7.514], [3.082, 6.84, 8.045], [1.003, 2.239, 10.5], [7.867, 2.301, 7.121], [8.279, 9.181, 9.146], [9.19, 0.723, 5.381], [6.716, 6.516, 8.897], [3.444, 5.372, 5.94], [4.472, 10.071, 8.573], [1.948, 3.514, 6.939], [8.856, 0.98, 13.148], [4.402, 10.423, 10.128], [2.856, 9.693, 6.17], [0.859, 8.795, 12.717], [8.547, 2.868, 11.354], [3.479, 5.813, 9.24], [6.511, 8.38, 10.875], [4.376, 5.216, 17.069], [8.104, 3.951, 9.141], [0.556, 2.949, 9.132], [3.469, 4.04, 6.889], [2.508, 9.469, 14.679], [7.447, 10.14, 6.916], [9.756, 1.233, 20.809], [5.338, 3.075, 12.51], [2.89, -0.187, 12.23], [1.422, 4.99, 11.476], [7.931, 5.372, 11.491], [3.98, 4.497, 8.394], [5.157, 0.792, 7.748], [2.279, 5.359, 10.168], [7.703, 0.432, 10.9], [3.585, 0.813, 11.178], [7.414, 4.981, 6.853], [7.816, 9.336, 10.662], [10.436, 5.551, 11.17], [7.89, 5.444, 20.264], [6.077, -0.825, 20.536], [7.838, 0.418, 20.364], [3.105, 6.209, 17.334], [4.595, 1.751, 18.818], [6.099, 4.394, 20.358], [0.496, -0.275, 16.363], [2.674, 1.896, 17.005], [7.723, 4.437, 18.346], [9.752, 4.203, 20.239], [2.751, 8.498, 24.431], [9.717, 6.763, 20.674], [2.749, 1.813, 22.905], [2.689, 7.895, 18.876], [6.248, 7.062, 22.911], [9.718, 7.932, 18.962], [4.499, 5.659, 22.425], [6.27, 1.716, 20.746], [9.751, 8.494, 24.436], [7.999, 8.181, 22.618], [2.748, 0.437, 24.378], [2.777, 1.631, 20.734], [9.159, 2.53, 15.506], [4.501, -0.852, 24.002], [1.196, 0.305, 20.326], [9.663, 0.627, 14.863], [2.75, 5.688, 24.38], [1.0, 8.181, 22.615], [1.002, 5.66, 22.424], [9.49, 9.048, 14.436], [0.999, 2.931, 22.612], [6.249, 1.814, 22.905], [8.001, -0.853, 24.004], [2.747, 3.246, 24.432], [7.998, 5.661, 22.424], [9.276, 7.726, 16.987], [4.498, 0.41, 22.421], [8.0, 4.397, 24.004], [1.002, 0.409, 22.42], [9.75, 1.813, 22.905], [8.333, 9.258, 19.487], [6.251, 3.242, 24.434], [4.468, 4.208, 18.362], [4.499, 4.397, 24.006], [8.001, 0.409, 22.421], [4.542, 0.447, 20.313], [1.0, 4.397, 24.003], [9.75, 5.684, 24.378], [2.71, 2.868, 18.852], [4.5, 2.932, 22.617], [3.04, -0.811, 19.934], [9.75, 7.063, 22.909], [0.923, 6.736, 18.58], [4.503, 8.184, 22.614], [9.75, 0.433, 24.374], [7.841, 6.845, 18.734], [2.751, 7.064, 22.908], [6.327, 3.002, 18.771], [1.0, -0.852, 24.001], [5.184, 8.514, 15.272], [6.304, 8.169, 19.206], [7.406, 6.184, 15.013], [6.249, 8.491, 24.439], [0.88, 1.779, 18.987], [9.75, 3.244, 24.432], [6.55, 6.901, 20.882], [8.09, 5.933, 16.821], [2.89, 4.371, 20.435], [1.086, 5.413, 20.21], [6.251, 0.432, 24.372], [8.0, 2.932, 22.615], [6.247, 5.683, 24.38], [5.73, 6.8, 15.049], [9.759, 2.613, 19.348], [1.265, 5.545, 16.806], [4.089, 4.152, 15.853], [7.484, 0.395, 15.55], [0.683, 9.208, 19.331], [0.93, 0.756, 13.89], [1.358, 7.198, 15.756], [9.856, 5.126, 16.472], [2.967, 8.993, 17.187], [6.201, 2.661, 16.728], [5.964, 9.45, 17.797], [1.379, 4.304, 18.373], [3.938, 6.446, 14.691], [10.234, 4.034, 14.963], [4.384, 2.356, 16.207], [8.119, 1.851, 18.907], [2.381, 6.949, 20.746], [2.47, 0.111, 16.278], [10.572, 8.455, 15.865], [5.895, -0.474, 16.036], [7.265, 2.222, 15.188], [8.942, 8.881, 11.718], [3.176, 7.937, 15.514], [4.534, 7.074, 19.382], [4.488, 5.409, 20.437], [3.002, 4.889, 14.094], [4.412, 0.626, 15.689], [5.747, 6.073, 16.935], [1.537, 4.355, 15.308]]}, "run_times": ["melt and quench of 2 cells with the learned potential PET-MAD, 64 runs (174 atoms): 2,351 to 6,699 s each on 4 vCPUs (AMD EPYC, Intel Xeon).", "r²SCAN relaxation, 128 runs (174 atoms): 99 to 1,350 s each on 16 vCPUs (AMD EPYC, Intel Xeon).", "HSE06 single point, 4 runs (174 atoms): 418 to 975 s each on 16 vCPUs (AMD EPYC, Intel Xeon)."]}